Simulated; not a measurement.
{"formula": "Ba2Bi2O7", "space_group": "Imma", "property": "point defect", "of": {"defect": "La on Ba's site", "site": ["Ba", "4a", 0, 0, 0]}, "method": {"name": "r²SCAN supercell at one k-point, searched from several starting structures in PBEsol, relaxed in VASP, given its energies by single points in our DFT code, corrected for its size, and set against HSE06's band edges", "program": "VASP 6.6.1 for the supercells' structures, with our DFT code for their energies, our DFT code for the band edges and the permittivity, and pydefect 0.10.1 for the correction", "known_error": "Twenty donors' levels were 0.15 eV from measured ones on average, but the seven deeper than 0.1 eV were 0.4 off and the worst 1.4; formation energies were 0.5 eV off for Schottky and Frenkel pairs, nearly all in halides, and a like calculation of neutral oxygen vacancies was 0.8 eV off. All those tests but the oxygen vacancies' had VASP's energies for the supercells, and not our DFT code's. The cells weren't relaxed again in our DFT code, which would usually change the energies only slightly."}, "notes": ["Charges from +1 to −1 were calculated, in a supercell of 88 atoms whose images lie 11.4 Å apart. There, at one mean-value k-point, away from Γ, VASP relaxed eleven defect structures with PBEsol, and then, with r²SCAN, the best at each charge that the defect held. A relaxation stops, often at its first step in the second functional, once it is predicted to gain under 4 meV more in the first or 8 meV in the second, and that gain is counted. One that runs out of steps may have up to 50 meV left. The size correction (after Kumagai and Oba) uses a static permittivity of 16.5 to 19.4 by axis. Of two sites it is on the one that is lowest at a charge of +1, by 0.40 eV in PBEsol. Its other charges were started only there, and on another site its levels may differ.", "Only the nearest neighbours are listed, so longer bonds may be left out."], "caution": "Some of these results are doubtful; see the notes after them.", "values": {"host_band_gap_eV": 1.43, "stable_charges": [1, 0], "further_charges_may_be_stable": true, "transition_levels": [{"charges": "+1/0", "above_valence_band_eV": 1.42, "below_conduction_band_eV": 0.01, "kind": "shallow donor"}], "formation_energy_with_fermi_level_at_valence_band_top_eV": {"+1": -1.91, "0": -0.49}, "formation_energy_with_fermi_level_in_mid_gap_eV": -1.19, "growth_for_these_energies": {"chemical_potentials_from_elements_at_0_K_eV": {"La": -9.19, "Ba": -6.32}, "in_equilibrium_with": ["solid BaBiO₃ from the Materials Project", "solid LaBiO₄ from our own calculations"]}}, "structure": {"cell": {"a": 8.011, "b": 11.038, "c": 8.175}, "sites": [["Ba", "4a", 0, 0, 0], ["Ba", "4c", 0.25, 0.25, 0.25], ["Bi", "4b", 0, 0, 0.5], ["Bi", "4d", 0.25, 0.25, 0.75], ["O", "4e", 0, 0.25, 0.8512], ["O", "8h", 0, 0.0915, 0.2851], ["O", "16j", 0.204, 0.1192, 0.5673]], "relaxed_in": "r²SCAN", "starting_structure": "a guess, made by putting other elements into another crystal's structure, and relaxing or resizing it with learned potentials"}, "ground_state": {"method": "r²SCAN", "program": "our DFT code", "energy_above_hull_meV_per_atom": 0, "magnetic_order": "none"}, "notes_on_the_results": {"notes": ["Its formation energy is below zero at every Fermi level, so either the crystal takes up this defect in bulk, or a competing phase that would limit it isn't listed.", "Aligned by the mean electrostatic potential, HSE06's valence-band top lies 0.79 eV below r²SCAN's, and its conduction-band bottom 0.14 eV above r²SCAN's, whose gap is 0.50 eV with the supercell's settings. These values leave out spin–orbit coupling, which widens the ground state's gap by 0.03 eV. Unless it is said below, a deep level stays put while those edges move, so its depth changes by that edge's shift.", "The formation energies and levels are from single points in our DFT code with r²SCAN, at the same k-point, on the structures that VASP relaxed: the perfect cell's and the defect's at a charge of +1. The elements' energies are our DFT code's too, as the chemical potentials are. The structures, the spins, the orbitals that decide which states count and the band masses are VASP's. So are r²SCAN's own gap and band edges above.", "The level (+1/0) is shallow: no deeper state of its electron was found by a search that began in PBEsol, and a hydrogen-like model with a calculated band mass of 0.32 free-electron masses binds it by roughly 0.013 eV.", "At a charge of +1, it has 8 O at 2.32 to 2.87 Å, where Ba had 8 O at 2.54 to 3.02 Å.", "By these energies the crystal can't form from O₂ at 1000 K and 1 bar (−1.10 eV for O), so the growth that needs the least of that gas is taken, whether or not it is the best.", "Where La has a partly filled d or f shell, its levels are less sure, since r²SCAN misplaces such a shell. At a charge of −1 the extra electrons spread widely from each of the search's usual starting structures that settled in PBEsol, whose conduction band lies too low. So four distorted starting structures were relaxed again at a k-point where that band lies 0.55 eV higher. None gave a settled structure with those electrons localised in the gap. A DX centre isn't ruled out.", "The remaining notes are on the crystal's structure and ground state.", "At its size, the gap in r²SCAN is typically 20 to 40% too narrow, by our tests, and can be under half the real one."]}, "run_times": {"this_property": ["Our DFT code, r²SCAN single point (22 atoms, 3×3×3 k-mesh): 15 s on 4 vCPUs (AMD EPYC).", "Our DFT code, HSE06 single point with band energies (22 atoms, 48 k-points, bands at 3 k-points): 19 min on 16 vCPUs (AMD EPYC).", "Our DFT code, r²SCAN single point with band energies (22 atoms, 4×4×4 k-mesh, bands at 4 k-points): 18 s on 4 vCPUs (AMD EPYC).", "Our DFT code, r²SCAN DFPT Γ-point phonons, permittivity and Born charges with their ground state (22 atoms, 4×4×4 k-mesh, further k-points of its own for the field's response): 2.5 min on 16 vCPUs (AMD EPYC).", "pydefect, finite-size charge corrections, 10 runs: 2 to 4 s each on 4 vCPUs, summing to 29 s.", "Our DFT code, r²SCAN single point, 2 runs (88 atoms, 1 k-point): 43 s (charged cell) and 76 s on 4 vCPUs (Intel Xeon).", "Its runs, timed or not, include those on the perfect crystal, and any on an element, but not those behind its hull of competing phases."]}}